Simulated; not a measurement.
{"formula": "SrTa4O11", "space_group": "P6_322", "property": "electric field gradients and quadrupole couplings", "method": {"name": "r²SCAN", "program": "dft", "known_error": "In our tests on 74 crystals, 83 quadrupole couplings of various elements lay typically 10% from the measured ones, and within 25% four times in five, though small ones can be far off."}, "notes": ["The gradients are for atoms at rest. Vzz is the tensor's principal value of largest size. A coupling is the size of eQVzz/h, for the isotope's tabulated quadrupole moment Q (Stone, IAEA, INDC(NDS)-0833, 2021). A site's number counts its element's sites in the structure's order.", "Spin–orbit coupling is left out, which can move the gradients at and beside Ta. In our tests it moved some heavy elements' by next to nothing, and Bi's in Bi₂Se₃ by over half.", "The remaining notes are on the crystal's structure and ground state.", "In a wide-gap oxide of Ti, V, Nb, Ta, Mo or W, the gap in r²SCAN is typically 0 to 15% below the measured edge of absorption, by our tests.", "With spin–orbit coupling a gap in r²SCAN is usually too narrow, so it needn't be nearer the real one than the gap without."], "values": {"sites": {"Sr": {"Vzz_1e21_V_per_m2": -1.09, "asymmetry": 0.0, "isotope": "87Sr", "quadrupole_coupling_size_MHz": 8.04, "highest_NQR_line_MHz": 1.34}, "Ta1": {"Vzz_1e21_V_per_m2": -13.5, "asymmetry": 0.0, "isotope": "181Ta", "quadrupole_coupling_size_MHz": 1037, "highest_NQR_line_MHz": 222}, "Ta2": {"Vzz_1e21_V_per_m2": 31.3, "asymmetry": 0.65, "isotope": "181Ta", "quadrupole_coupling_size_MHz": 2399, "highest_NQR_line_MHz": 491}, "O1": {"Vzz_1e21_V_per_m2": -2.48, "asymmetry": 0.0, "Vzz_axis": "along c", "isotope": "17O", "quadrupole_coupling_size_MHz": 1.54, "highest_NQR_line_MHz": 0.461}, "O2": {"Vzz_1e21_V_per_m2": 2.93, "asymmetry": 0.4, "Vzz_axis": "at 13° to its shortest bond (to Ta)", "isotope": "17O", "quadrupole_coupling_size_MHz": 1.81, "highest_NQR_line_MHz": 0.528}, "O3": {"Vzz_1e21_V_per_m2": -2.62, "asymmetry": 0.6, "Vzz_axis": "at 75° to its shortest bond (to Ta)", "isotope": "17O", "quadrupole_coupling_size_MHz": 1.62, "highest_NQR_line_MHz": 0.46}}}, "structure": {"cell": {"a": 6.263, "c": 12.356}, "sites": [["Sr", "2c", "1/3", "2/3", 0.25], ["Ta", "2d", "1/3", "2/3", 0.75], ["Ta", "6g", 0.6433, 0, 0], ["O", "4f", "1/3", "2/3", 0.0342], ["O", "6g", 0.2448, 0, 0], ["O", "12i", 0.0624, 0.4343, 0.6542]], "relaxed_in": "r²SCAN", "starting_structure": "a measured one from the Crystallography Open Database"}, "ground_state": {"method": "r²SCAN", "program": "dft", "energy_above_hull_meV_per_atom": 0, "magnetic_order": "none"}, "notes_on_the_results": {"notes": ["By Löwdin's projections, O1's p orbital along the axis of Vzz holds 1.71 electrons, and the two across it 1.64 each on average; O2's p orbital along the axis of Vzz holds 1.59 electrons, and the two across it 1.68 each on average; O3's p orbital along the axis of Vzz holds 1.69 electrons, and the two across it 1.63 each on average. These counts move charge from anions to cations, so they compare only between sites with like neighbours, and to about 0.03 electron. So small an imbalance says little about the gradient."]}, "run_times": {"this_property": ["r²SCAN single point with electric field gradients (32 atoms, 108 k-points): 36 s on 4 vCPUs (Intel Xeon).", "r²SCAN single point (32 atoms, 108 k-points): 52 s on 4 vCPUs (Intel Xeon).", "Together these used 5.9 vCPU-minutes."]}}